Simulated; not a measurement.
{"formula": "BaMg4In8", "space_group": "I4/mmm", "property": "Bader charges", "method": {"name": "r²SCAN, with Bader's analysis of the density", "program": "our DFT code", "known_error": "In our tests on over 100 crystals, our DFT code's and VASP's mean charges of an element differed by 0.01 e in the median, and by about 0.3 e at most, in perchlorates, where our DFT code's match a calculation with all the electrons."}, "notes": ["Sites are numbered by element in the order of the structure's list, and are given only where an element's atoms differ by 0.05 e or more.", "A Bader charge is not an oxidation state: in a salt it's usually smaller, and in an alloy it also counts how the atoms share the space.", "Our own script averages the atoms' charges, and gives any maximum of the density on a bond between two like atoms of a non-metal or metalloid to those atoms.", "Electrons between the atoms, as in an electride, count as an atom's unless the density has a maximum there."], "values": {"mean_charges_e": {"Ba": 1.18, "Mg": 1.41, "In": -0.85}, "charges_of_unlike_sites_e": {"In1": -0.77, "In2": -0.94}, "mean_basin_volumes_Å3": {"Ba": 29.2, "Mg": 8.3, "In": 33.9}}, "structure": {"cell": {"a": 10.334, "c": 6.255}, "sites": [["Ba", "2a", 0, 0, 0], ["Mg", "8f", 0.25, 0.25, 0.25], ["In", "8i", 0.3489, 0, 0], ["In", "8j", 0.2771, 0.5, 0]], "relaxed_in": "r²SCAN", "starting_structure": "a calculated one from the Alexandria database"}, "ground_state": {"method": "r²SCAN", "program": "our DFT code", "energy_above_hull_meV_per_atom": 37, "magnetic_order": "none"}, "run_times": {"this_property": ["Our DFT code, r²SCAN single point with Bader charges (13 atoms, 256 k-points): 34 s on 4 vCPUs (AMD EPYC)."]}}